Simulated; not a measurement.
{"formula": "Sr2Re6S11", "space_group": "R-3c", "property": "phonon spectrum", "method": {"name": "harmonic phonons by finite displacements in r²SCAN", "program": "The DFT code for the forces and phonopy 4.13 for the interpolation, with our own scripts for the force constants and sums", "known_error": "In our tests of r²SCAN on insulators without moments, the highest optical frequency at Γ, without any longitudinal shift, was typically 1.3% from the measured one (91 crystals) and the entropy at 298 K 1.2% (62), with nine in ten within about 6 and 4%, but one soft polar mode was 30% too low."}, "notes": ["The force constants are from frozen waves at 4 distinct wavevectors, on a superlattice that is at least 18 Å across.", "The LO–TO splitting is from Born charges and ε∞ found by perturbation theory with r²SCAN.", "The sums over the modes are given whether or not the crystal survives to each temperature, and leave out anharmonicity and thermal expansion.", "An instability between the calculated wavevectors could be missed, as could a weak one to a uniform strain.", "The Debye temperature is that of a Debye spectrum with the same mean frequency, and can lie far from the usual one, which rests on the sound waves.", "The dispersion's lines are in the reciprocal axes of the conventional cell, and run from Γ up to the wave that doubles the primitive cell. A point with * is interpolated, which is least sure for the lowest branches, and can make a real mode imaginary. At ζ = 0 the longitudinal modes have their shift for that direction. Only the lowest and the highest modes are listed, and … stands for the rest.", "Wavevectors q are in the reciprocal axes of the conventional cell.", "The values leave out spin–orbit coupling.", "The remaining notes are on the crystal's structure and ground state.", "The gap in r²SCAN is typically 20 to 30% too narrow, by our tests.", "With spin–orbit coupling a gap in r²SCAN is usually too narrow, so it needn't be nearer the real one than the gap without."], "caution": "The crystal's structure or ground state is in some doubt; see the notes after the results.", "structure": {"cell": {"a": 9.14, "c": 31.611}, "sites": [["Sr", "12c", 0, 0, 0.1896], ["Re", "36f", 0.0269, 0.176, 0.4659], ["S", "12c", 0, 0, 0.0925], ["S", "18e", 0.7435, 0, 0.25], ["S", "36f", 0.0062, 0.3896, 0.1969]], "relaxed_in": "r²SCAN", "starting_structure": "a calculated one from the Materials Project"}, "values": {"has_imaginary_modes": false, "highest_frequency_cm-1": 445, "optical_frequencies_at_gamma_cm-1": [48, 48, 54, 54, 65, 65, 66, 66, 72, 73, 73, 75, 76, 76, 77, 90, 94, 94, 100, 127, 135, 148, 148, 167, 169, 169, 169, 172, 172, 176, 179, 179, 183, 184, 184, 198, 198, 211, 211, 212, 212, 218, 218, 225, 225, 230, 233, 233, 235, 247, 247, 247, 250, 255, 255, 256, 256, 260, 261, 262, 262, 265, 265, 267, 268, 268, 269, 272, 272, 276, 277, 279, 280, 280, 282, 283, 283, 286, 286, 286, 301, 301, 304, 306, 306, 309, 309, 319, 319, 322, 322, 324, 327, 327, 330, 382, 383, 383, 386, 388, 388, 391, 391, 396, 396, 396, 406, 433, 434, 439, 445], "frequencies_at_zone_boundary_cm-1": {"q = (0, 1/2, 1)": [34, 36, 42, 44, 53, 55, 59, 60, 62, 64, 65, 70, 72, 74, 78, 78, 82, 83, 85, 93, 94, 98, 127, 128, 147, 151, 159, 166, 169, 171, 174, 175, 179, 179, 180, 182, 183, 188, 193, 198, 210, 211, 213, 214, 216, 219, 224, 228, 228, 233, 235, 236, 247, 248, 250, 252, 252, 255, 256, 258, 259, 259, 260, 261, 263, 264, 268, 268, 269, 269, 272, 273, 276, 278, 279, 279, 282, 282, 283, 285, 287, 292, 294, 295, 301, 302, 304, 309, 310, 310, 311, 317, 323, 327, 328, 328, 330, 330, 382, 383, 384, 385, 387, 387, 391, 393, 396, 398, 400, 403, 434, 434, 441, 443], "q = (0, 0, 3/2)": [36, 36, 36, 36, 55, 55, 55, 55, 63, 63, 72, 72, 72, 72, 73, 73, 85, 85, 85, 85, 93, 93, 129, 129, 157, 157, 157, 157, 170, 170, 176, 176, 176, 176, 180, 180, 192, 192, 192, 192, 212, 212, 213, 213, 213, 213, 230, 230, 230, 230, 234, 234, 249, 249, 251, 251, 251, 251, 259, 259, 259, 259, 260, 260, 267, 267, 267, 267, 268, 268, 274, 274, 275, 275, 275, 275, 281, 281, 285, 285, 285, 285, 298, 298, 304, 304, 304, 304, 314, 314, 314, 314, 325, 325, 325, 325, 332, 332, 385, 385, 385, 385, 385, 385, 394, 394, 394, 394, 401, 401, 436, 436, 442, 442], "q = (1/2, 0, 1/2)": [40, 40, 46, 46, 54, 54, 57, 57, 61, 61, 70, 70, 74, 74, 79, 79, 82, 82, 84, 84, 96, 96, 128, 128, 154, 154, 157, 157, 166, 166, 175, 175, 176, 176, 186, 186, 190, 190, 192, 192, 212, 212, 214, 214, 215, 215, 228, 228, 230, 230, 234, 234, 247, 247, 251, 251, 254, 254, 257, 257, 260, 260, 261, 261, 265, 265, 266, 266, 269, 269, 273, 273, 276, 276, 278, 278, 279, 279, 288, 288, 290, 290, 293, 293, 301, 301, 306, 306, 311, 311, 313, 313, 325, 325, 327, 327, 331, 331, 381, 381, 385, 385, 388, 388, 394, 394, 396, 396, 402, 402, 434, 434, 442, 442]}, "dispersion_cm-1": {"(ζ, 0, 0)": {"ζ = 0": [0, 0, 0, 48, 48, 54, 54, 65, 66, 66, 70, 72, 73, 73, 75, 76, 77, 90, 94, 94, 94, "…", 406, 433, 434, 439, 445], "ζ = 3/4*": [29, 33, 47, 48, 52, 53, 55, 58, 61, 65, 68, 70, 71, 75, 77, "…", 403, 435, 435, 441, 443], "ζ = 3/2": [34, 36, 42, 44, 53, 55, 59, 60, 62, 64, 65, 70, 72, 74, 78, "…", 403, 434, 434, 441, 443]}, "(ζ, ζ, 0)": {"ζ = 0": [0, 0, 0, 48, 48, 54, 54, 65, 66, 66, 70, 72, 73, 73, 75, 76, 77, 90, 94, 94, 94, "…", 406, 433, 434, 439, 445], "ζ = 1/3*": [38, 44, 44, 46, 50, 55, 56, 58, 62, 64, 67, 70, 71, 74, 78, "…", 402, 402, 434, 434, 442, 442], "ζ = 1/2": [34, 36, 42, 44, 53, 55, 59, 60, 62, 64, 65, 70, 72, 74, 78, "…", 403, 434, 434, 441, 443]}, "(0, 0, ζ)": {"ζ = 0": [0, 0, 0, 48, 48, 54, 54, 65, 65, 66, 66, 72, 73, 73, 75, 76, 76, 77, 90, 94, 94, 108, 127, 135, "…", 406, 434, 438, 439, 445], "ζ = 3/4*": [19, 19, 36, 46, 46, 54, 54, 58, 58, 70, 70, 72, 72, 73, 74, 75, 79, 79, 91, 91, 92, 102, 128, "…", 404, 435, 437, 440, 445], "ζ = 3/2": [36, 36, 36, 36, 55, 55, 55, 55, 63, 63, 72, 72, 72, 72, 73, 73, 85, 85, 85, 85, 93, 93, 129, 129, 157, 157, 157, 157, 170, 170, 176, 176, 176, 176, 180, 180, 192, 192, 192, 192, 212, 212, 213, 213, 213, 213, "…", 385, 385, 394, 394, 394, 394, 401, 401, 436, 436, 442, 442]}}, "density_of_states": {"bin_width_cm-1": 25, "percent_of_modes": [0, 3, 9, 7, 0, 2, 6, 7, 5, 7, 16, 10, 8, 4, 0, 9, 1, 4]}, "mean_frequency_cm-1": 234, "mean_frequency_by_element_cm-1": {"Sr": 84, "Re": 198, "S": 281}, "debye_temperature_of_the_mean_frequency_K": 449, "widest_gap_cm-1": 46, "branch_groups": [{"branches": 22, "range_cm-1": [0, 108], "kinetic_energy_percent": {"Sr": 44, "Re": 39, "S": 17}}, {"branches": 2, "range_cm-1": [127, 135], "kinetic_energy_percent": {"Sr": 95}}, {"branches": 16, "range_cm-1": [147, 198], "kinetic_energy_percent": {"S": 50, "Re": 48}}, {"branches": 12, "range_cm-1": [210, 236], "kinetic_energy_percent": {"Re": 66, "S": 34}}, {"branches": 46, "range_cm-1": [246, 335], "kinetic_energy_percent": {"S": 77, "Re": 23}}, {"branches": 12, "range_cm-1": [381, 406], "kinetic_energy_percent": {"S": 90}}, {"branches": 4, "range_cm-1": [433, 445], "kinetic_energy_percent": {"S": 95}}], "zero_point_energy_meV_per_atom": 43.5, "vibrational_free_energy_meV_per_atom": {"50 K": 43, "100 K": 40, "200 K": 26, "298 K": 2, "600 K": -111, "1000 K": -320}, "vibrational_entropy_J_per_K_mol_atoms": {"50 K": 2.9, "100 K": 8.2, "200 K": 19.0, "298 K": 27.3, "600 K": 43.6, "1000 K": 56.1}, "isochoric_heat_capacity_J_per_K_mol_atoms": {"50 K": 4.7, "100 K": 11.4, "200 K": 19.3, "298 K": 22.1, "600 K": 24.2, "1000 K": 24.7}, "isochoric_specific_heat_at_298_K_J_per_g_K": 0.255, "mean_on_site_force_constant_N_per_m": {"Sr": 43, "Re": 520, "S": 164}, "rms_displacement_along_one_axis_at_298_K_Å": {"Sr": 0.133, "Re": 0.067, "S": 0.089}, "rms_displacement_along_one_axis_at_0_K_Å": {"Sr": 0.051, "Re": 0.026, "S": 0.048}, "rms_displacement_by_axis_at_298_K_Å": {"Sr": {"c": 0.092, "perpendicular to c": 0.149}, "Re": {"c": 0.063, "perpendicular to c": 0.069}, "S": {"c": 0.088, "perpendicular to c": 0.09}}}, "ground_state": {"method": "r²SCAN", "program": "dft", "energy_above_hull_meV_per_atom": 0, "magnetic_order": "none"}, "notes_on_the_results": {"notes": ["The optical frequencies at Γ are without the shift of the longitudinal modes, which takes none above the highest.", "The zone's boundary is listed only where a wave doubles the cell. The softest mode there has 74% of its kinetic energy on Re and 21% on S, and moves the atoms mostly perpendicular to c.", "The remaining notes are on the crystal's structure and ground state.", "The ground state's band edges weren't searched for again with spin–orbit coupling, so its gap with that may be too wide."]}, "run_times": {"this_property": ["r²SCAN single point, 91 runs: from 34 s (38 atoms, 4×4×4 k-mesh) to 6.2 min (76 atoms, 32 k-points) on 16 vCPUs, summing to 4.5 h.", "r²SCAN DFPT permittivity and Born charges with their ground state (38 atoms, 25 k-points, further k-points of its own for the field's response): 2.3 min on 16 vCPUs (Intel Xeon).", "phonopy, phonon spectrum and thermal properties from given force constants (38 atoms): 9 s on 4 vCPUs (AMD EPYC).", "phonopy, phonon density of states from given force constants (38 atoms): 4 s on 4 vCPUs (AMD EPYC).", "phonopy, phonon dispersion from given force constants (38 atoms): 2 s on 4 vCPUs (AMD EPYC).", "Together these used 73 vCPU-hours."]}}